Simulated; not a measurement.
{"formula": "TiH2Se2", "space_group": "C2/m", "property": "band gap", "method": {"name": "HSE06, without phonons or spin–orbit coupling", "program": "dft", "known_error": "In our tests HSE06 closed several narrow gaps, of up to 0.3 eV, and an optical one of 0.75 eV. A zero can also be false where the real crystal has a lower symmetry."}, "notes": ["The calculation keeps the crystal's symmetry, so it could miss a gap that needs orbitals or charges to order, or atoms to pair."], "values": {"band_gap_eV": 0.0}, "structure": {"cell": {"a": 6.127, "b": 3.538, "c": 8.828, "beta": 90.8}, "sites": [["Ti", "2a", 0, 0, 0], ["H", "4i", 0.0453, 0, 0.5286], ["Se", "4i", 0.33, 0, 0.8273]], "relaxed_in": "r²SCAN+rVV10", "starting_structure": "a calculated one from the Alexandria database"}, "ground_state": {"method": "r²SCAN+rVV10", "program": "dft", "energy_above_hull_meV_per_atom": 23, "band_gap_eV": 0.0, "magnetic_order": "none"}, "notes_on_the_results": {"notes": ["The bands touch, cross or nearly do, so any gap is under 0.05 eV.", "The band edges aren't followed once the gap has closed, so how far the bands overlap or have crossed is unknown."]}, "run_times": {"this_property": ["HSE06 single point with band energies (5 atoms, 192 k-points, bands at 3 k-points): 17 s on 16 vCPUs (AMD EPYC).", "HSE06 single point (5 atoms, 192 k-points): 14 s on 16 vCPUs (AMD EPYC).", "Together these used 8.3 vCPU-minutes."]}}